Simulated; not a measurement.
{"formula": "Sc5Sn3Si", "space_group": "P6_3/mcm", "property": "electric field gradients and quadrupole couplings", "method": {"name": "r²SCAN", "program": "dft", "known_error": "In our tests on 74 crystals, none a known magnet or with a U, 83 quadrupole couplings lay typically 10% from the measured ones, but small ones can be far off, and in four salts with nearly degenerate d orbitals Fe's Mössbauer splittings were mostly 1.6 to 3 times too large."}, "notes": ["The gradients are for atoms at rest. Vzz is the tensor's principal value of largest size. A coupling is the size of eQVzz/h, for the isotope's tabulated quadrupole moment Q (Stone, IAEA, INDC(NDS)-0833, 2021). A site's number counts its element's sites in the structure's order.", "Spin–orbit coupling is left out, which can move the gradients at and beside Sn. In our tests it moved some heavy elements' by next to nothing, and Bi's in Bi₂Se₃ by over half.", "The gradients are those of the magnetic state, whose order, uneven filling of the orbitals or slight distortion can give a site a gradient or an asymmetry that the structure's symmetry forbids. Where it makes a site's atoms differ, the largest is given. An NQR line leaves out the hyperfine field of that order, which would split it."], "caution": "Some of these results are doubtful; see the notes after them.", "values": {"sites": {"Sc1": {"Vzz_1e21_V_per_m2": -1.05, "asymmetry": 0.01, "Vzz_axis": "along c (towards a neighbouring Sc)", "isotope": "45Sc", "quadrupole_coupling_size_MHz": 5.6, "highest_NQR_line_MHz": 1.2}, "Sc2": {"Vzz_1e21_V_per_m2": -1.87, "asymmetry": 0.42, "Vzz_axis": "at right angles to c", "isotope": "45Sc", "quadrupole_coupling_size_MHz": 9.94, "highest_NQR_line_MHz": 2.09}, "Sn": {"Vzz_1e21_V_per_m2": 10.2, "asymmetry": 0.94}, "Si": {"Vzz_1e21_V_per_m2": 4.81, "asymmetry": 0.02}}}, "structure": {"cell": {"a": 8.688, "c": 6.027}, "sites": [["Sc", "4d", "1/3", "2/3", 0], ["Sc", "6g", 0.2516, 0, 0.25], ["Sn", "6g", 0.6063, 0, 0.25], ["Si", "2b", 0, 0, 0]], "relaxed_in": "r²SCAN", "starting_structure": "a guess, made by putting other elements into another crystal's structure, and relaxing or resizing it with learned potentials"}, "ground_state": {"method": "r²SCAN", "program": "dft", "energy_above_hull_meV_per_atom": 0, "magnetic_order": "antiferromagnetic"}, "notes_on_the_results": {"notes": ["At Sn and Si, a coarser mesh of k-points may change the gradient by up to a quarter, or by 0.04 × 10²¹ V/m² where it is small.", "Where the asymmetry is near 1, Vzz's sign and axis say little.", "The remaining notes are on the crystal's structure and ground state.", "DFT often gives a metal weak moments that the real one lacks, so this one's may not be real."]}, "run_times": {"this_property": ["r²SCAN single point with electric field gradients, 2 runs (36 atoms, spin-polarised): 80 s (105 k-points) and 1.7 min (140 k-points) on 16 vCPUs (AMD EPYC)."]}}